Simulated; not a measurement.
{"series": "added Cl (2/3 for each (1×1) cell), on bare (110) faces of the class: compound semiconductor", "what_changes": "the material, and with it the slab's cell and thickness", "about": "These values are gathered from the members' own records, and the series may have further members that aren't given here. A pair of members is compared in the methods that have both. The methods disagree on it if two put it in opposite orders, each by more than any stated margin, and it's otherwise too close to tell if one is within that margin. Signs are counted likewise. A percentage is null where the mean size is within the margin. Agreement between methods doesn't show that they're right.", "quantities": [{"quantity": "the mean energy of 1/2 Cl₂(g) → Cl(surface), in eV", "methods_and_checks": ["r²SCAN+rVV10, on the lowest structures that a search on learned potentials and DFT's relaxations found. A mean or a change counts from the starting surface. RPBE, rev-vdW-DF2 and HSE06 are single points on the r²SCAN+rVV10 structures and lattice, and of those only rev-vdW-DF2 has dispersion. The cell keeps the untreated lattice, so a modified layer can be strained. Energies have no zero-point, thermal or spin–orbit terms, and none is a barrier. Against measurements, r²SCAN+rVV10 overbound atoms on metals by a mean 12% of their bonds (28% for halogens), where RPBE erred by 5%, and its shifts of levels were off by 38%. Both missed our marks. No binding energy was checked on a semiconductor."], "members": [{"member": "bare GaAs(110), at 3.0 per nm²", "note": "Back bonds broken in the cell: 4. Added atoms that lie beneath a neighbour: 0. Atoms other than H, N, O, S and halogens that lie over 1.2 Å from the starting places that they best match: 1 As (up to 3.0 Å) and 1 Ga (up to 3.5 Å; 1 lifted by over 1.5 Å, and at most 1.7). New bonds among the surface's own atoms: 2 As–As and 1 As–Ga.", "r²SCAN+rVV10": -2.04, "RPBE": -1.56, "rev-vdW-DF2": -1.86, "HSE06": -1.8}, {"member": "bare InP(110), at 2.7 per nm²", "note": "Back bonds broken in the cell: 4. Added atoms that lie beneath a neighbour: 0. Atoms other than H, N, O, S and halogens that lie over 1.2 Å from the starting places that they best match: 1 In (up to 3.5 Å; 1 lifted by over 1.5 Å, and at most 1.7) and 1 P (up to 3.1 Å). New bonds among the surface's own atoms: 2 P–P and 1 In–P.", "r²SCAN+rVV10": -2.06, "RPBE": -1.61, "rev-vdW-DF2": -1.88, "HSE06": -1.81}, {"member": "bare In₀.₅Ga₀.₅As(110), at 2.7 per nm²", "note": "Back bonds broken in the cell: 4. Added atoms that lie beneath a neighbour: 0. Atoms other than H, N, O, S and halogens that lie over 1.2 Å from the starting places that they best match: 1 As (up to 3.1 Å) and 1 In (up to 3.4 Å; 1 lifted by over 1.5 Å, and at most 1.8). New bonds among the surface's own atoms: 2 As–As and 1 As–In.", "r²SCAN+rVV10": -2.03, "RPBE": -1.57, "rev-vdW-DF2": -1.83, "HSE06": -1.8}], "agreement": {"margin": 0.03, "all methods": {"on_each_member's_sign": {"agree": 3, "disagree": 0}, "on_each_pair's_order": {"agree": 0, "disagree": 0, "too_close_to_tell": 3}}, "RPBE against r²SCAN+rVV10": {"on_each_member's_sign": {"agree": 3, "disagree": 0}, "on_each_pair's_order": {"agree": 0, "disagree": 0, "too_close_to_tell": 3}, "mean_difference": 0.463, "mean_absolute_difference_as_percent_of_the_mean_size": 22.7, "mean_absolute_difference_in_changes_between_members_as_percent_of_their_mean_size": null}, "rev-vdW-DF2 against r²SCAN+rVV10": {"on_each_member's_sign": {"agree": 3, "disagree": 0}, "on_each_pair's_order": {"agree": 0, "disagree": 0, "too_close_to_tell": 3}, "mean_difference": 0.187, "mean_absolute_difference_as_percent_of_the_mean_size": 9.1, "mean_absolute_difference_in_changes_between_members_as_percent_of_their_mean_size": null}, "HSE06 against r²SCAN+rVV10": {"on_each_member's_sign": {"agree": 3, "disagree": 0}, "on_each_pair's_order": {"agree": 0, "disagree": 0, "too_close_to_tell": 3}, "mean_difference": 0.24, "mean_absolute_difference_as_percent_of_the_mean_size": 11.7, "mean_absolute_difference_in_changes_between_members_as_percent_of_their_mean_size": null}}}, {"quantity": "the rise of the vacuum level over the slab's inside, in eV", "methods_and_checks": ["r²SCAN+rVV10, on the lowest structures that a search on learned potentials and DFT's relaxations found. A mean or a change counts from the starting surface. RPBE, rev-vdW-DF2 and HSE06 are single points on the r²SCAN+rVV10 structures and lattice, and of those only rev-vdW-DF2 has dispersion. The cell keeps the untreated lattice, so a modified layer can be strained. Energies have no zero-point, thermal or spin–orbit terms, and none is a barrier. Against measurements, r²SCAN+rVV10 overbound atoms on metals by a mean 12% of their bonds (28% for halogens), where RPBE erred by 5%, and its shifts of levels were off by 38%. Both missed our marks. No binding energy was checked on a semiconductor. A rebuilt layer's shift of levels depends on the structure that its search ended in, which all the methods share. In 76 such layers a second search moved it by a mean 22% (0.24 eV) in r²SCAN+rVV10, and by up to 2 eV, with a change of sign. It moved 78 plain overlayers' shifts by a mean 4%, and seven of those by 0.05 to 0.5 eV."], "members": [{"member": "bare GaAs(110), at 3.0 per nm²", "r²SCAN+rVV10": 0.85, "RPBE": 0.86, "rev-vdW-DF2": 0.84, "HSE06": 0.9}, {"member": "bare InP(110), at 2.7 per nm²", "r²SCAN+rVV10": 1.01, "RPBE": 1.0, "rev-vdW-DF2": 0.98, "HSE06": 1.06}, {"member": "bare In₀.₅Ga₀.₅As(110), at 2.7 per nm²", "r²SCAN+rVV10": 0.95, "RPBE": 0.96, "rev-vdW-DF2": 0.94, "HSE06": 0.99}], "agreement": {"margin": 0.03, "all methods": {"on_each_member's_sign": {"agree": 3, "disagree": 0}, "on_each_pair's_order": {"agree": 3, "disagree": 0}}, "RPBE against r²SCAN+rVV10": {"on_each_member's_sign": {"agree": 3, "disagree": 0}, "on_each_pair's_order": {"agree": 3, "disagree": 0}, "mean_difference": 0.00333, "mean_absolute_difference_as_percent_of_the_mean_size": 1.1, "mean_absolute_difference_in_changes_between_members_as_percent_of_their_mean_size": 12.5}, "rev-vdW-DF2 against r²SCAN+rVV10": {"on_each_member's_sign": {"agree": 3, "disagree": 0}, "on_each_pair's_order": {"agree": 3, "disagree": 0}, "mean_difference": -0.0167, "mean_absolute_difference_as_percent_of_the_mean_size": 1.8, "mean_absolute_difference_in_changes_between_members_as_percent_of_their_mean_size": 12.5}, "HSE06 against r²SCAN+rVV10": {"on_each_member's_sign": {"agree": 3, "disagree": 0}, "on_each_pair's_order": {"agree": 3, "disagree": 0}, "mean_difference": 0.0467, "mean_absolute_difference_as_percent_of_the_mean_size": 5.0, "mean_absolute_difference_in_changes_between_members_as_percent_of_their_mean_size": 6.3}}}]}